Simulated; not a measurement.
{"formula": "Fe3(PO4)2(OH)3", "space_group": "Pbcn", "property": "electric field gradients and quadrupole couplings", "method": {"name": "r²SCAN+U (U = 2.5 eV on Fe)", "program": "dft", "known_error": "In our tests on 74 crystals, none a known magnet or with a U, 83 quadrupole couplings lay typically 10% from the measured ones, but small ones can be far off, and in four salts with nearly degenerate d orbitals Fe's Mössbauer splittings were mostly 1.6 to 3 times too large."}, "notes": ["The gradients are for atoms at rest. Vzz is the tensor's principal value of largest size. A coupling is the size of eQVzz/h, for the isotope's tabulated quadrupole moment Q (Stone, IAEA, INDC(NDS)-0833, 2021). A site's number counts its element's sites in the structure's order.", "The gradients are those of the magnetic state, whose order, uneven filling of the orbitals or slight distortion can give a site a gradient or an asymmetry that the structure's symmetry forbids. Where it makes a site's atoms differ, the largest is given. An NQR line leaves out the hyperfine field of that order, which would split it.", "Our tests had no ²H. Where water or a CH₃, NH₃ or NH₄ group turns, a measured coupling is an average, and can be far smaller.", "The remaining notes are on the crystal's structure and ground state.", "In our tests on oxides, the gap in r²SCAN with a U missed measured ones by 0.5 eV on average, and was about as often too wide as too narrow.", "r²SCAN+U can choose the wrong magnetic order, or give one to a crystal that really has none."], "caution": "Some of these results are doubtful; see the notes after them.", "structure": {"cell": {"a": 8.056, "b": 9.541, "c": 9.746}, "sites": [["Fe", "4a", 0, 0, 0], ["Fe", "8d", 0.1374, 0.4511, 0.1134], ["H", "4c", 0, 0.6521, 0.25], ["H", "8d", 0.1541, 0.1273, 0.1898], ["P", "8d", 0.2139, 0.2905, 0.395], ["O", "4c", 0, 0.5506, 0.25], ["O", "8d", 0.0864, 0.3874, 0.4706], ["O", "8d", 0.1097, 0.1586, 0.9121], ["O", "8d", 0.1508, 0.03, 0.1557], ["O", "8d", 0.1682, 0.2888, 0.2411], ["O", "8d", 0.2015, 0.1402, 0.4547]], "relaxed_in": "r²SCAN+U (U = 2.5 eV on Fe)", "starting_structure": "a calculated one from the Materials Project"}, "values": {"sites": {"Fe1": {"Vzz_1e21_V_per_m2": 10.6, "asymmetry": 0.37}, "Fe2": {"Vzz_1e21_V_per_m2": -5.52, "asymmetry": 0.3}, "H1": {"Vzz_1e21_V_per_m2": 4.15, "asymmetry": 0.07, "isotope": "2H", "quadrupole_coupling_size_MHz": 0.287, "highest_NQR_line_MHz": 0.22}, "H2": {"Vzz_1e21_V_per_m2": 3.18, "asymmetry": 0.06, "isotope": "2H", "quadrupole_coupling_size_MHz": 0.22, "highest_NQR_line_MHz": 0.168}, "P": {"Vzz_1e21_V_per_m2": 1.66, "asymmetry": 0.85}, "O1": {"Vzz_1e21_V_per_m2": -11.8, "asymmetry": 0.9, "Vzz_axis": "at 90° to the line to its nearest atom, an H", "isotope": "17O", "quadrupole_coupling_size_MHz": 7.29, "highest_NQR_line_MHz": 1.96}, "O2": {"Vzz_1e21_V_per_m2": 9.05, "asymmetry": 0.84, "Vzz_axis": "towards a neighbouring P", "isotope": "17O", "quadrupole_coupling_size_MHz": 5.6, "highest_NQR_line_MHz": 1.52}, "O3": {"Vzz_1e21_V_per_m2": 9.17, "asymmetry": 0.32, "Vzz_axis": "towards a neighbouring P", "isotope": "17O", "quadrupole_coupling_size_MHz": 5.68, "highest_NQR_line_MHz": 1.67}, "O4": {"Vzz_1e21_V_per_m2": -7.97, "asymmetry": 0.98, "isotope": "17O", "quadrupole_coupling_size_MHz": 4.94, "highest_NQR_line_MHz": 1.31}, "O5": {"Vzz_1e21_V_per_m2": 9.55, "asymmetry": 0.61, "Vzz_axis": "towards a neighbouring P", "isotope": "17O", "quadrupole_coupling_size_MHz": 5.91, "highest_NQR_line_MHz": 1.67}, "O6": {"Vzz_1e21_V_per_m2": 9.09, "asymmetry": 0.72, "Vzz_axis": "towards a neighbouring P", "isotope": "17O", "quadrupole_coupling_size_MHz": 5.63, "highest_NQR_line_MHz": 1.56}}}, "ground_state": {"method": "r²SCAN+U", "program": "dft", "energy_above_hull_meV_per_atom": 28, "magnetic_order": "antiferromagnetic"}, "notes_on_the_results": {"notes": ["By Löwdin's projections, O1's p orbital along the axis of Vzz holds 1.90 electrons, and the two across it 1.64 each on average; O3's p orbital along the axis of Vzz holds 1.58 electrons, and the two across it 1.79 each on average; O5's p orbital along the axis of Vzz holds 1.58 electrons, and the two across it 1.78 each on average. These counts move charge from anions to cations, so they compare only between sites with like neighbours, and to about 0.03 electron. In our tests such counts followed large changes of a gradient, but not always those of about 10%.", "Where the asymmetry is near 1, Vzz's sign and axis say little."]}, "run_times": {"this_property": ["r²SCAN+U single point with electric field gradients (152 atoms, 32 k-points, spin-polarised): 6.6 min on 32 vCPUs (AMD EPYC).", "r²SCAN+U single point (152 atoms, 32 k-points, spin-polarised): 7.6 min on 32 vCPUs (AMD EPYC).", "Together these used 7.6 vCPU-hours."]}}